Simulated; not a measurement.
{"formula": "V3Rh4Pd", "space_group": "Pmma", "property": "relaxed structure and formation energy", "method": {"name": "r²SCAN", "program": "dft", "known_error": "On magnetic metals in our tests, it missed measured formation enthalpies by 0.08 eV per atom and volumes by 2% on average. Its competing phases and elements may have used any of our builds. Put on one zero, their energies agreed within 0.13 meV per atom in nine of ten, but about one magnetic run in fifty ended in another state."}, "notes": ["A learned potential took the relaxation's first steps, and DFT finished it. No distortion of lower symmetry was looked for, except any that an order of spins or orbitals brings, so the crystal may be unstable against one.", "The hull is built from a list of measured and predicted phases of these elements, in the same method. Most of those were relaxed by a learned potential and then loosely by DFT, which in a few left the potential's cell as it was.", "In our tests the cohesive energies of 22 transition metals missed by 0.4 eV per atom on average, and a compound carries its elements' errors in proportion.", "The states at the Fermi level are averaged over about 0.1 eV.", "A label such as V1 counts that element's sites, in the structure's order.", "The formation energy is relative to bcc V, fcc Rh and fcc Pd (ferromagnetic in r²SCAN, unlike the real metal; the moments lower that metal by about 10 meV per Pd atom).", "Our list of phases has no other structure of this formula, so none was compared.", "r²SCAN can give a metal moments that are too large, or that the real one lacks, and can choose the wrong order."], "values": {"formation_energy_eV_per_atom": -0.353, "energy_above_hull_meV_per_atom": 58, "cohesive_energy_eV_per_atom": 5.34, "band_gap_eV": 0.0, "states_at_fermi_level_per_eV_per_atom": 0.63, "unenhanced_sommerfeld_coefficient_mJ_per_K2_per_mol_of_atoms": 1.49, "density_g_per_cm3": 10.22, "volume_Å3_per_atom": 13.62, "magnetic_order": "antiferromagnetic", "kind_of_order_is_decided_in_this_method": true, "net_moment_μB_per_formula_unit": 0.0, "dimensions_of_bonding": 3, "is_polar": false, "nearest_neighbours_Å": {"V–Rh": 2.63, "Rh–Pd": 2.64}, "neighbours": {"V1": "8 Rh (4 at 2.65 and 4 at 2.67 Å), 2 V at 2.69 Å and 2 Pd at 2.74 Å [cuboctahedron]", "V2": "8 Rh (4 at 2.63 and 4 at 2.68 Å) and 4 V (2 at 2.69 and 2 at 2.74 Å) [anticuboctahedron]", "V3": "8 Rh (2 at 2.63, 4 at 2.68 and 2 at 2.72 Å), 2 Pd at 2.66 Å and 2 V at 2.74 Å [anticuboctahedron]", "Rh1": "6 V (2 at 2.63, 2 at 2.67 and 2 at 2.68 Å), 4 Rh (1 at 2.68, 2 at 2.69 and 1 at 2.80 Å) and 2 Pd at 2.69 Å [cuboctahedron]", "Rh2": "6 V at 2.63 to 2.72 Å, 2 Pd at 2.64 Å and 4 Rh (2 at 2.69, 1 at 2.72 and 1 at 2.76 Å) [anticuboctahedron]", "Pd": "8 Rh (4 at 2.64 and 4 at 2.69 Å) and 4 V (2 at 2.66 and 2 at 2.74 Å) [cuboctahedron]"}, "lowest_mixture_of_other_formulas": [{"formula": "VRh", "space_group": "Cmmm", "share_of_atoms": 0.438, "formation_energy_eV_per_atom": -0.442, "structure_is_from": "the Materials Project"}, {"formula": "VRh3", "space_group": "P6_3/mmc", "share_of_atoms": 0.375, "formation_energy_eV_per_atom": -0.424, "structure_is_from": "the Materials Project"}, {"formula": "VPd2", "space_group": "Immm", "share_of_atoms": 0.188, "formation_energy_eV_per_atom": -0.314, "structure_is_from": "the Materials Project"}], "energy_above_that_mixture_meV_per_atom": 58}, "structure": {"cell": {"a": 8.632, "b": 5.482, "c": 4.606}, "sites": [["V", "2a", 0, 0, 0], ["V", "2e", 0.25, 0, 0.3496], ["V", "2f", 0.25, 0.5, 0.339], ["Rh", "4h", 0, 0.2447, 0.5], ["Rh", "4k", 0.25, 0.2515, 0.8495], ["Pd", "2b", 0, 0.5, 0]], "relaxed_in": "r²SCAN", "before_relaxation": {"source": "a calculated one from the Alexandria database", "space_group": "Pmma", "cell": {"a": 8.692, "b": 5.509, "c": 4.653}, "sites": [["V", "2a", 0, 0, 0], ["V", "2e", 0.25, 0, 0.346], ["V", "2f", 0.25, 0.5, 0.3384], ["Rh", "4h", 0, 0.2442, 0.5], ["Rh", "4k", 0.25, 0.2506, 0.8499], ["Pd", "2b", 0, 0.5, 0]]}}, "notes_on_the_results": {"notes": ["The VRh₃ in the mixture lies 9 meV per atom below a measured form, which is in space group Pm-3m (COD 1523066)."]}, "run_times": {"relaxation_and_ground_state": ["The learned potential PET-OMat, first guess at the structure, which DFT may not use (16 atoms): 10 s on 4 vCPUs (AMD EPYC).", "r²SCAN single point (16 atoms, 48 k-points, spin-polarised): 3.0 min on 16 vCPUs (Intel Xeon).", "r²SCAN relaxation, 6 runs (spin-polarised): from 49 s (16 atoms, 180 k-points, 5 steps) to 6.0 min (32 atoms, 96 k-points, 7 steps) on 16 vCPUs, summing to 15 min.", "r²SCAN single point (16 atoms, 150 k-points, light settings): 26 s on 4 vCPUs (Intel Xeon).", "r²SCAN single point, 42 runs (spin-polarised): from 13 s (16 atoms, 150 k-points, light settings) to 3.4 min (32 atoms, 240 k-points) on 16 vCPUs, summing to 52 min.", "r²SCAN single point with band energies (32 atoms, 240 k-points, bands at 114 k-points, spin-polarised): 6.6 min on 16 vCPUs (Intel Xeon).", "Together these used 21 vCPU-hours."]}}